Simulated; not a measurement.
{"formula": "Sc6IrSn2", "space_group": "P-62m", "property": "a calculation that gave no result", "of": {"calculation": "magnetocrystalline anisotropy", "settings": {"functional": "r2SCAN", "self-consistent": false}}, "method": {"name": "magnetocrystalline anisotropy, for the crystal as relaxed in r²SCAN", "program": "dft"}, "caution": "The crystal's structure or ground state is in some doubt; see the notes after the results.", "structure": {"cell": {"a": 7.821, "c": 3.836}, "sites": [["Sc", "3f", 0.392, 0, 0], ["Sc", "3g", 0.7588, 0, 0.5], ["Ir", "1a", 0, 0, 0], ["Sn", "2d", "1/3", "2/3", 0.5]], "relaxed_in": "r²SCAN", "starting_structure": "a calculated one from the Alexandria database"}, "ground_state": {"method": "r²SCAN", "program": "dft", "energy_above_hull_meV_per_atom": 37, "magnetic_order": "ferromagnetic"}, "notes_on_the_results": {"notes": ["The anisotropy is not settled, since the spins' response to spin–orbit coupling could not be solved.", "The remaining notes are on the crystal's structure and ground state.", "DFT often gives a metal weak moments that the real one lacks, so this one's may not be real."]}, "run_times": {"this_calculation": ["r²SCAN single point with force-theorem magnetic anisotropy, stopped by an error (9 atoms, 250 k-points, spin-polarised): 45 s on 16 vCPUs (AMD EPYC)."]}}